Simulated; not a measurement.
{"formula": "Zr2AuO", "space_group": "Cmcm", "property": "relaxed structure and formation energy", "method": {"name": "r²SCAN", "program": "our DFT code", "known_error": "On compounds other than oxides and halides in our tests, it missed measured formation enthalpies by 0.06 eV per atom and volumes by 1.6% on average. Its competing phases and elements may have used any of our builds. Put on one zero, their energies agreed within 0.13 meV per atom in nine of ten, but about one magnetic run in fifty ended in another state."}, "notes": ["A learned potential took the relaxation's first steps, and DFT finished it. No distortion of lower symmetry was looked for, except any that an order of spins or orbitals brings, so the crystal may be unstable against one.", "The values with spin–orbit coupling rest on a further run, with no atom moved. All the others leave it out. In our tests on six compounds, our DFT code and VASP differed by 0.01 eV per atom on average in the coupling's effect on the formation energy.", "The hull is built from a list of measured and predicted phases of these elements, in the same method. Most of those were relaxed by a learned potential and then loosely by DFT, which in a few left the potential's cell as it was.", "In our tests the cohesive energies of 22 transition metals missed by 0.4 eV per atom on average, and a compound carries its elements' errors in proportion.", "The states at the Fermi level are averaged over about 0.1 eV.", "A label such as Zr1 counts that element's sites, in the structure's order.", "The formation energy is relative to ω-Zr (lower in r²SCAN than its usual form), fcc Au and O₂ molecules.", "Our list of phases has no other structure of this formula, so none was compared."], "structure": {"cell": {"a": 3.3, "b": 17.307, "c": 4.477}, "sites": [["Zr", "4c", 0, 0.1023, 0.25], ["Zr", "4c", 0, 0.2907, 0.25], ["Au", "4c", 0, 0.4533, 0.25], ["O", "4c", 0, 0.6964, 0.25]], "relaxed_in": "r²SCAN", "before_relaxation": {"source": "a calculated one from the Open Quantum Materials Database", "space_group": "Cmcm", "cell": {"a": 3.311, "b": 17.351, "c": 4.52}, "sites": [["Zr", "4c", 0, 0.1022, 0.25], ["Zr", "4c", 0, 0.2901, 0.25], ["Au", "4c", 0, 0.4534, 0.25], ["O", "4c", 0, 0.6966, 0.25]]}}, "values": {"formation_energy_eV_per_atom": -1.637, "energy_above_hull_meV_per_atom": 115, "cohesive_energy_eV_per_atom": 6.05, "band_gap_eV": 0.0, "states_at_fermi_level_per_eV_per_atom": 0.53, "unenhanced_sommerfeld_coefficient_mJ_per_K2_per_mol_of_atoms": 1.24, "density_g_per_cm3": 10.27, "volume_Å3_per_atom": 15.98, "magnetic_order": "none", "formation_energy_with_spin_orbit_eV_per_atom": -1.66, "band_gap_with_spin_orbit_eV": 0.0, "states_at_fermi_level_with_spin_orbit_per_eV_per_atom": 0.53, "dimensions_of_bonding": 3, "is_polar": false, "nearest_neighbours_Å": {"Zr–O": 2.25, "Au–Au": 2.76}, "neighbours": {"Zr1": "2 O at 2.32 Å (91° apart), 6 Au (4 at 2.94 and 2 at 3.06 Å) and 7 Zr (1 at 3.26, 2 at 3.30 and 4 at 3.34 Å)", "Zr2": "4 O (2 at 2.25 and 2 at 2.32 Å), 1 Au at 2.82 Å and 11 Zr at 3.12 to 3.34 Å", "Au": "4 Au (2 at 2.76 and 2 at 3.30 Å) and 7 Zr (1 at 2.82, 4 at 2.94 and 2 at 3.06 Å)", "O": "6 Zr (2 at 2.25 and 4 at 2.32 Å) [OZr₆ octahedron, angles 86 to 94°]"}, "lowest_mixture_of_other_formulas": [{"formula": "ZrAu", "space_group": "P4/nmm", "share_of_atoms": 0.5, "formation_energy_eV_per_atom": -0.599, "structure_is_by_analogy": true}, {"formula": "ZrO", "space_group": "P-62m", "share_of_atoms": 0.5, "formation_energy_eV_per_atom": -2.905, "structure_is_by_analogy": true}], "energy_above_that_mixture_meV_per_atom": 115}, "notes_on_the_results": {"notes": ["Through its 2 O, Zr1 shares an edge with 1 Zr, and corners with 8 Zr (Zr–O–Zr 91 to 180°). Through its 4 O, Zr2 shares edges with 5 Zr, and corners with 10 Zr (Zr–O–Zr 91 to 180°). That count leaves out Au.", "No lower state came from starting with parallel or opposed spins."]}, "run_times": {"relaxation_and_ground_state": ["The learned potential PET-MAD, first guess at the structure, which DFT may not use (8 atoms): 11 s on 4 vCPUs (Intel Xeon).", "Our DFT code, r²SCAN single point, 8 runs (8 atoms): from 7 s (336 k-points, light settings) to 29 s (336 k-points, spin-polarised, light settings) on 4 vCPUs (Intel Xeon), summing to 2.5 min.", "Our DFT code, r²SCAN single point, 4 runs (16 atoms, spin-polarised, light settings): from 11 s (168 k-points) to 14 s (160 k-points) on 16 vCPUs, summing to 48 s.", "Our DFT code, r²SCAN relaxation, 2 runs (8 atoms): 17 s (336 k-points, 8 steps) and 31 s (825 k-points, 5 steps) on 16 vCPUs (Intel Xeon).", "Our DFT code, r²SCAN single point with band energies (8 atoms, 384 k-points, bands at 292 k-points): 7 s on 16 vCPUs (AMD EPYC).", "Our DFT code, r²SCAN single point with density of states (8 atoms, 189 k-points, 1,512-point k-mesh for the density of states): 15 s on 16 vCPUs (Intel Xeon).", "Our DFT code, r²SCAN+SOC single point with density of states (8 atoms, 189 k-points, 1,512-point k-mesh for the density of states): 25 s on 16 vCPUs (Intel Xeon).", "Together these used 49 vCPU-minutes."]}}